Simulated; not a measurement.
{"formula": "AgNO2", "space_group": "Imm2", "property": "spin–orbit splittings at the band edges", "method": {"name": "r²SCAN with spin–orbit coupling", "program": "dft", "known_error": "In our tests on 11 semiconductors with no atom heavier than tellurium, r²SCAN's split-off energies were typically 5% under the measured ones (in Carrier and Wei, arXiv:cond-mat/0403409), while its gaps are usually too narrow, and its spin splittings have had only one test against measurement (Sakano et al., arXiv:1205.3005)."}, "notes": ["The bands, and so the gap, were made self-consistent with spin–orbit coupling, with no atom moved.", "Coordinates of k are in the reciprocal axes of the conventional cell.", "The remaining notes are on the crystal's structure and ground state.", "r²SCAN+rVV10 puts Cu's and Ag's filled d levels too high, so such a compound's gap is typically 0.8 to 1.5 eV too narrow, and can close."], "caution": "Some of these results are doubtful; see the notes after them.", "values": {"r²SCAN_gap_without_the_coupling_eV": 1.37, "r²SCAN_gap_with_the_coupling_eV": 1.35, "valence_top_at": "near k = (0.49, 0.49, 0)", "conduction_bottom_at": "near k = (0.5, 0.03, 0.49)", "valence_spin_splitting_meV": 4, "valence_spin_splitting_coefficient_α_eV_Å": 0.14, "conduction_spin_splitting_meV": 4, "conduction_spin_splitting_coefficient_α_eV_Å": 0.06}, "structure": {"cell": {"a": 3.159, "b": 6.336, "c": 5.115}, "sites": [["Ag", "2a", 0, 0, 0], ["N", "2a", 0, 0, 0.4414], ["O", "4d", 0, 0.1662, 0.5738]], "relaxed_in": "r²SCAN+rVV10", "starting_structure": "a measured one from the Crystallography Open Database"}, "ground_state": {"method": "r²SCAN+rVV10", "program": "dft", "energy_above_hull_meV_per_atom": 103, "magnetic_order": "none"}, "notes_on_the_results": {"notes": ["r²SCAN's gap with the coupling, 1.35 eV, is well under HSE06's with spin–orbit coupling, 2.64, which can make the spin splittings many times too large.", "Without the coupling, neither edge is a threefold level that lies clear of the other bands, so no split-off energy is given.", "Spins at the valence edge: the band's two branches lie 4.3 meV apart. The edge lies 0.028 Å⁻¹ from the zone-boundary point k = (0.5, 0.5, 0), where time reversal makes them meet, and 1.1 meV higher than the band there. Near that point they part by 2αk, with a linear coefficient α of 0.14 eV Å along [2 −1 0] and next to nothing across it. The spins keep mostly to one axis, roughly along [1 0 0]. Their component along it makes up 98% of their squared length, with each direction of k weighted by its splitting squared. By the same measure, Rashba's pattern makes up 38%.", "Spins at the conduction edge: the band's two branches lie 4.3 meV apart. The edge lies 0.036 Å⁻¹ from the zone-boundary point k = (0.5, 0, 0.5), where time reversal makes them meet, and under 1 meV lower than the band there. Near that point they part by 2αk, with a linear coefficient α of 0.06 eV Å along [0 1 0] and next to nothing across it. The spins mix Rashba's pattern with Dresselhaus's. Their component along any one axis makes up at most 82% of their squared length, with each direction of k weighted by its splitting squared. By the same measure, Rashba's pattern makes up 56%. The points that are equivalent to it, or nearly, have other axes, and over them all the share is 62%.", "The remaining notes are on the crystal's structure and ground state.", "Its volume ends 9% smaller and its cell's a ends 10% shorter than in the measured structure from which it began, which is beyond the usual error.", "The crystal's strongest bonds, judged by their lengths, formed chains before its relaxation, and now form a three-dimensional network."]}, "run_times": {"this_property": ["r²SCAN single point, 2 runs (4 atoms): 6 s (192 k-points) and 8 s (720 k-points) on 4 vCPUs (AMD EPYC).", "r²SCAN single point with band energies, 3 runs (4 atoms, 192 k-points): from 5 s (bands at 45 k-points) to 10 s (bands at 229 k-points) on 4 vCPUs (AMD EPYC), summing to 22 s.", "r²SCAN+SOC single point with band energies (4 atoms, 192 k-points, with a search for the band edges over many further k-points): 18 s on 4 vCPUs (AMD EPYC).", "Together these used 3.6 vCPU-minutes."]}}